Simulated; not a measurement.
{"formula": "BiAlAsO6", "space_group": "P-31c", "property": "optical response and colour of a metal", "method": {"name": "r²SCAN", "program": "dft", "known_error": "In our tests on 21 metals, its reflectance near 633 nm missed the measured one by 4 percentage points in the median, but by 19 to 28 in copper, TiN and AuAl₂, and in an earlier test by 38 in VN."}, "notes": ["The spectrum is that of independent particles, without local fields or spin–orbit coupling. The free electrons' damping isn't calculated, but taken as 0.1 eV. The transitions between bands are smeared by 0.1 eV, and their lifetimes, which would smooth peaks and dips, are left out.", "A reflectance is a flat surface's at normal incidence, and the colour is that of its mirror reflection in daylight. They and ε are means over polarisations. The film is free-standing and has that mean ε, and the sunlight is AM1.5G. The sphere is far smaller than the wavelength, and a value for a range is a mean over photon energy. The dip is the lowest clear local minimum from 390 to 750 nm, and its place is only rough.", "The lowest plasmon is taken as the first energy at which ε₁ rises through zero with an ε₂ under 2, or under 5 if that zero is sharp. The strongest peak of energy loss can lie far higher. Over 8 eV ε₁ often grazes zero, so the plasmon can be many eV wide, and another zero could have counted. Its energy hasn't been tested against measurement."], "caution": "The crystal's structure or ground state is in some doubt; see the notes after the results.", "values": {"unscreened_plasma_energy_of_free_electrons_eV": 2.86, "least_unscreened_plasma_energy_over_polarisations_eV": 2.53, "polarisation_of_plasmon_and_onset": "along c", "lowest_plasmon_eV": 21.98, "interband_onset_eV": 1.16, "reflectance_percent": {"450 nm": 25, "550 nm": 20, "633 nm": 13, "650 nm": 12}, "permittivity_at_633_nm": {"ε1": 4.0, "ε2": 1.4}, "dip_in_reflectance": {"wavelength_nm": 690, "reflectance_percent": 10}, "interband_ε2": {"0.5 eV": 0.03, "0.75 eV": 0.0, "1 eV": 0.09, "1.25 eV": 0.92, "1.5 eV": 1.6, "2 eV": 1.4, "3 eV": 2.8, "5 eV": 0.85}, "colour_CIELAB": {"L*": 50, "a*": -8, "b*": -9, "C*": 12}, "sunlight_absorbed_by_an_opaque_piece_percent": 73, "daylight_through_a_10_nm_film_percent": 72, "width_of_hyperbolic_range_eV": 0.04, "absorption_of_a_small_sphere_in_water_um2_per_um3": {"400 to 700 nm": 16, "700 to 1350 nm": 13}, "mean_interband_ε2_from_800_to_2500_nm": 0.5}, "structure": {"cell": {"a": 4.932, "c": 9.418}, "sites": [["Bi", "2b", 0, 0, 0], ["Al", "2c", "1/3", "2/3", 0.25], ["As", "2d", "2/3", "1/3", 0.25], ["O", "12i", 0.0086, 0.3755, 0.6428]], "relaxed_in": "r²SCAN", "starting_structure": "a calculated one from the Alexandria database"}, "ground_state": {"method": "r²SCAN", "program": "dft", "energy_above_hull_meV_per_atom": 74, "magnetic_order": "none"}, "notes_on_the_results": {"notes": ["The free electrons' plasma energy is 2.86 eV (2.5 across c and 3.4 along c). The plasmon is given for light polarised along c, where the crystal conducts best. That polarisation's ε₁ first rises through zero at 1.49 eV, but with an ε₂ of 2.4 that is too damped to count as a plasmon. With such a loss a zero counts only if its width is under a fifth of its energy, and this one's width is more than that energy. The lowest zero that is sharp, or has little loss, is the plasmon at 21.98 eV. By axis, the lowest plasmons are: 1.05 eV across c and none under 8 eV (a zero at 1.49 eV is too damped) along c.", "Up to 8 eV, the mean ε₂ of the transitions between bands has local peaks of 1.8 at 1.6 eV, 4.8 at 2.6 eV, 1.2 at 4.7 eV and 4.2 at 6.7 eV. For light polarised along c, the ε₂ of the transitions between bands first reaches 1 at 1.16 eV. A clear window, in which it stays under 1 just above the plasmon, is looked for only where the plasmon lies under 5 eV.", "Between 0.5 and 5 eV, a small sphere of it in water absorbs with its most prominent peak at 0.86 eV, where its cross-section for each volume is 62 μm² per μm³ and ε is −3.4 + 0.99i for the polarisation that absorbs most. The sphere's plasmon needs ε₁ near −3.5 and a small ε₂.", "From 1.06 eV to 1.49 eV, ε₁ is negative for one polarisation and positive for another. But to count as hyperbolic it has to be larger in size than ε₂ in both, and no such range is 0.05 eV wide. Within that stretch it comes nearest at 1.13 eV, where ε is 0.96 + 0.68i across c and −2.1 + 1.6i along c.", "The remaining notes are on the crystal's structure and ground state.", "By the formula's charges, its Bi has a partly filled s shell, so in the real crystal those ions may split into two valences and open a gap. In our tests BaBiO₃, SrBiO₃ and BiO₂ were metals with one Bi site, but had gaps in lower forms with two."]}, "run_times": {"this_property": ["r²SCAN single point with independent-particle optics (18 atoms, 405 k-points, 136 bands, k·p interpolation between the k-points): 37 s on 16 vCPUs (AMD EPYC)."]}}